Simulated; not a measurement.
{"formula": "CoRhSe4", "space_group": "P2_1/c", "property": "relaxed structure and formation energy", "method": {"name": "r²SCAN", "program": "dft", "known_error": "On magnetic metals in our tests, it missed measured formation enthalpies by 0.08 eV per atom and volumes by 2% on average. Its competing phases and elements may have used any of our builds. Put on one zero, their energies agreed within 0.13 meV per atom in nine of ten, but about one magnetic run in fifty ended in another state."}, "notes": ["A learned potential took the relaxation's first steps, and DFT finished it. No distortion of lower symmetry was looked for, except any that an order of spins or orbitals brings, so the crystal may be unstable against one.", "The hull is built from a list of measured and predicted phases of these elements, in the same method. Most of those were relaxed by a learned potential and then loosely by DFT, which in a few left the potential's cell as it was.", "In our tests the cohesive energies of 22 transition metals missed by 0.4 eV per atom on average, and a compound carries its elements' errors in proportion.", "The states at the Fermi level are averaged over about 0.1 eV.", "A label such as Se1 counts that element's sites, in the structure's order.", "The formation energy is relative to ferromagnetic fcc Co (lower in r²SCAN than its usual form), fcc Rh and trigonal Se.", "Our list of phases has no other structure of this formula, so none was compared.", "Without a U, r²SCAN can turn an insulating sulfide or selenide with moments into a metal, as r²SCAN did GaV₄S₈ in our tests, though most such metals had no gap in HSE06 either.", "r²SCAN can give a metal moments that are too large, or that the real one lacks, and can choose the wrong order."], "values": {"formation_energy_eV_per_atom": -0.419, "energy_above_hull_meV_per_atom": 7, "cohesive_energy_eV_per_atom": 3.8, "band_gap_eV": 0.0, "states_at_fermi_level_per_eV_per_atom": 0.24, "unenhanced_sommerfeld_coefficient_mJ_per_K2_per_mol_of_atoms": 0.57, "density_g_per_cm3": 7.39, "volume_Å3_per_atom": 17.89, "magnetic_order": "ferromagnetic", "kind_of_order_is_decided_in_this_method": true, "net_moment_μB_per_formula_unit": 1.9, "dimensions_of_bonding": 3, "is_polar": false, "nearest_neighbours_Å": {"Se–Se": 2.44, "Co–Se": 2.48, "Rh–Se": 2.5}, "neighbours": {"Co": "6 Se (4 at 2.48 and 2 at 2.49 Å) [CoSe₆ octahedron, angles 85 to 95°]", "Rh": "6 Se (4 at 2.50 and 2 at 2.52 Å) [RhSe₆ octahedron, angles 85 to 95°]", "Se1": "1 Se at 2.44 Å, 2 Co at 2.48 and 2.49 Å and 1 Rh at 2.52 Å", "Se2": "1 Se at 2.48 Å, 1 Co at 2.48 Å and 2 Rh at 2.50 Å"}, "lowest_mixture_of_other_formulas": [{"formula": "CoSe2", "space_group": "Pnnm", "share_of_atoms": 0.5, "formation_energy_eV_per_atom": -0.335, "structure_is_from": "the Materials Project"}, {"formula": "RhSe2", "space_group": "Pnma", "share_of_atoms": 0.5, "formation_energy_eV_per_atom": -0.517, "structure_is_from": "the Materials Project"}], "energy_above_that_mixture_meV_per_atom": 7}, "structure": {"cell": {"a": 6.006, "b": 5.979, "c": 5.978, "beta": 89.88}, "sites": [["Co", "2a", 0, 0, 0], ["Rh", "2d", 0.5, 0, 0.5], ["Se", "4e", 0.1146, 0.1181, 0.6199], ["Se", "4e", 0.3778, 0.6185, 0.6182]], "relaxed_in": "r²SCAN", "before_relaxation": {"source": "a calculated one from the Alexandria database", "space_group": "P2_1/c", "cell": {"a": 5.967, "b": 5.971, "c": 5.969, "beta": 90.12}, "sites": [["Co", "2a", 0, 0, 0], ["Rh", "2d", 0.5, 0, 0.5], ["Se", "4e", 0.1159, 0.1292, 0.6286], ["Se", "4e", 0.3675, 0.6183, 0.6186]]}}, "notes_on_the_results": {"notes": ["Through its 6 Se, Co shares corners with 4 Co (Co–Se–Co 117°) and 8 Rh. Through its 6 Se, Rh shares corners with 8 Co and 4 Rh (Rh–Se–Rh 115°).", "The relaxed crystal is itself among the listed phases, one built by analogy with a form of CoRhS₄.", "It has no gap, as the valence and conduction bands overlap, by at least 0.62 eV."]}, "run_times": {"relaxation_and_ground_state": ["The learned potential PET-OMat, first guess at the structure, which DFT may not use (12 atoms): 9 s on 4 vCPUs (AMD EPYC).", "r²SCAN single point, 2 runs (12 atoms): 24 s (48 k-points, spin-polarised) and 25 s (150 k-points, light settings) on 4 vCPUs (Intel Xeon).", "r²SCAN single point, 23 runs (spin-polarised): from 10 s (12 atoms, 150 k-points, light settings) to 2.0 min (48 atoms, 48 k-points, light settings) on 16 vCPUs, summing to 14 min.", "r²SCAN relaxation, 2 runs (spin-polarised): 59 s (24 atoms, 196 k-points, 5 steps) and 67 s (12 atoms, 200 k-points, 7 steps) on 16 vCPUs.", "r²SCAN single point with band energies, 3 runs (12 atoms, 392 k-points, spin-polarised): from 52 s (bands at 39 k-points) to 72 s (bands at 17 k-points) on 16 vCPUs, summing to 3.0 min.", "Together these used 5.3 vCPU-hours."]}}